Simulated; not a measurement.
{"formula": "AuZn3", "space_group": "P6_3/mmc", "property": "orbital make-up of the electronic states", "method": {"name": "r²SCAN, with Löwdin's projections of the states", "program": "our DFT code", "known_error": "In our tests on 61 crystals, our DFT code and VASP agreed within 0.05 eV on a centre and 1 point on a share nine times in ten, but another choice of orbitals often changes a share by 10 to 60% of itself, and typically moves a centre by 0.1 eV, or by 0.3 for an early metal's d and 0.7 for a metal's p."}, "notes": ["Our DFT code projects the states on free atoms' orbitals, made orthogonal by Löwdin's method, and our own script averages over energy, so counts and shares are approximate.", "A shell's centre is the mean energy of the middle 80% of its filled states, over all its element's atoms, and its marks are the means around their 10% and 90% points. Its count includes its share of the bonds, so a formally empty shell has one too.", "In our tests against measurement (in arXiv:1505.05245 and arXiv:2007.11150), r²SCAN put the d states of Zn and Cd 1.6 to 3.2 eV too high.", "Energies are from the Fermi level, and states are counted down to −12 eV, or −17 for Zn 3d. A shell may have gaps between its marks, so its centre is a mean and needn't be a level. Weight in a distant band can pull a mark far out, and the centre too.", "Densities of states are of both spins, and are converged to about 5%, except beside narrow peaks and in dips. Those at the Fermi level are averaged over about 0.1 eV, so beside a steep edge they take in its tail.", "These states are calculated without spin–orbit coupling, which would split Au 5d."], "caution": "Some of these results are doubtful; see the notes after them.", "structure": {"cell": {"a": 4.36, "c": 7.827}, "sites": [["Au", "2c", "1/3", "2/3", 0.25], ["Zn", "2b", 0, 0, 0.25], ["Zn", "4f", "1/3", "2/3", 0.5823]], "relaxed_in": "r²SCAN", "starting_structure": "a calculated one from the Alexandria database"}, "values": {"filled_shells": {"Au 5d": {"electrons_per_atom": 9.7, "centre_eV": -5.61, "lower_mark_eV": -7.8, "upper_mark_eV": -4.4}, "Zn 3d": {"electrons_per_atom": 10.0, "centre_eV": -7.71, "lower_mark_eV": -8.3, "upper_mark_eV": -6.9}}, "states_at_the_fermi_level_per_eV_per_atom": 0.2, "mean_states_per_eV_per_atom_in_ranges_from_the_fermi_level": {"−1.5 to 0 eV": 0.29, "−0.3 to 0 eV": 0.2, "0 to 0.3 eV": 0.18, "0 to 1.5 eV": 0.15}, "shares_at_the_fermi_level_percent": {"Au 5d": 5, "Zn 3d": 1, "the rest": 94}, "states_at_the_fermi_level_per_eV_per_atom_of_its_element": {"Au 5d": 0.036, "Zn 3d": 0.004}}, "ground_state": {"method": "r²SCAN", "program": "our DFT code", "energy_above_hull_meV_per_atom": 20, "magnetic_order": "none"}, "notes_on_the_results": {"notes": ["Within 1.5 eV of the Fermi level the density of states, per eV and atom and averaged over about 0.1 eV, is highest (0.35) at −0.75 eV. Within 1.5 eV of the Fermi level it is lowest (0.12) at +1.35 eV.", "The rest of the states lies in shells that aren't named, such as most elements' outer s, or in no orbital, as between the atoms. At the Fermi level it is so large that the named shells are a poor description. Most metals' empty p shells aren't projected on, so their neighbours' counts and shares take in part of that weight.", "The remaining notes are on the crystal's structure and ground state.", "The crystal lies 20 meV per atom above another structure of this formula, a measured one (COD 1510324) in space group Pm-3n."]}, "run_times": {"this_property": ["Our DFT code, r²SCAN single point with density of states (8 atoms, 500 k-points, 2,601-point k-mesh for the density of states): 65 s on 4 vCPUs (Intel Xeon)."]}}